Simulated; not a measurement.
{"material": "amorphous SiO₂/largely crystalline HfO₂ with an oxide layer of 75% Lu and 25% Ga", "family": "dipole layers between amorphous silica and largely crystalline hafnia", "design": {"dopant": "Ga", "codopant": "Lu", "share": 75}, "added_cations_1e14_per_cm2": {"Ga": 1.81, "Lu": 5.44}, "method": "Learned potentials made this structure. NEP89 quenched the two films, and PET-MAD relaxed them, and then, with every mass set to 25 u, melted the middle of the stack at 5000 K, held it at 3200 K for 4.5 ps, cooled it to 1400 K in 9 ps and then to 100 K, and relaxed it. r²SCAN at 500 eV (PAW, Γ point, dipole correction) then relaxed it for up to 12 steps, towards 0.12 eV/Å. Atoms tagged 0 stayed where the potentials put them, and those tagged 2 moved as one body. The undoped stacks' and crystalline oxides' values were calculated beforehand in the DFT code, with the same PAW files. A threshold shift is the vacuum step of a blank, which is the same stack with a layer of HfO₂, less this stack's.", "check_against_measurements": "This method missed its check: for six elements, differences between mean shifts were 0.32 V off, where 0.25 was allowed and predicting no change gives 0.44. That supports a large change's direction, and not its size. The other quantities are unchecked. No measured shift was compared for Ga. No measured shift was compared for Lu.", "limits": "There is no silicon channel, gate metal or fixed charge, and the layer was put at the interface by hand. The potentials have no explicit long-range electrostatics. PET-MAD's energies favour large dipoles more than r²SCAN's do, so it probably exaggerates differences between layers. The slab's free faces can set its gap. The melt's height is fixed by an assumed volume for each oxide, which the added thickness mostly repeats.", "note": "This is one small glass. Its step scatters from glass to glass by 0.6 to 1.2 V, depending on the layer, so only the mean of many is a prediction. A state's shares are as the DFT code divides it among the atoms, and another division would give other shares.", "zero_of_the_shifts": "The blank only adds HfO₂ to HfO₂, which should shift nothing, yet its vacuum step lies 0.26 ± 0.05 V from that of the stack with no layer, for an unknown cause. So the zero of these shifts is unsure by about that much, and those from the blank were mostly more negative than the measured ones. This layer's mean shift is negative from the blank and positive from the stack with no layer, so the calculation doesn't show which way it moves a threshold.", "threshold_shift_of_all_cells_V": {"mean": -0.138, "standard_error": 0.07, "cells": 128, "mean_from_the_stack_with_no_layer": 0.127}, "r2SCAN": {"vacuum_step_hafnia_less_silica_eV": -1.858, "slab_gap_eV": 2.845, "highest_filled_state_shares": {"Si": 0.03, "O": 0.93, "Hf": 0.0, "Lu": 0.03, "Ga": 0.0}, "lowest_empty_state_shares": {"Si": 0.0, "O": 0.46, "Hf": 0.54, "Lu": 0.0, "Ga": 0.0}, "threshold_shift_V": 0.698, "largest_force_left_eV_per_angstrom": 0.793, "dopants": {"Ga": {"effective_coordination_number": 3.87, "oxygen_bond_angstrom": 1.865, "share_of_its_oxygens_on_Si": 0.38, "share_of_its_oxygens_on_Hf": 0.62}, "Lu": {"effective_coordination_number": 5.63, "oxygen_bond_angstrom": 2.227, "share_of_its_oxygens_on_Si": 0.5, "share_of_its_oxygens_on_Hf": 0.54}}, "Si_O_Si_bridges": 41, "oxygens_on_one_Si": 14, "O_O_bonds": 0}, "structure_from_the_learned_potentials": {"cell_angstrom": [10.5, 10.5, 29.0], "elements": "Si Si O O Si O Si O Si Si O O O O O O Si O O Si O O Si O O O O O Si O O O O Si O O Si Si O O Si O Si Si O O Si Si O O O O O O Si O O O O O O O Si O O Si O Si Si O O Si O O O O O O Hf O Hf O O O Hf O O O O O O O Hf O O Hf O O O Hf O Hf Hf Hf Hf O Hf O Hf Hf O Hf O O O O O Hf O O Hf Hf O O Hf Hf O O O O O O O O O Hf Hf O O O Hf O Hf Hf O O O O O O Lu O Ga O Lu Lu Lu O O O Ga Lu Lu O", "tags": "01010000111000011101111001001111111001100001110001010110001110011110111022211112211121111122122211112122122121122121211221212111121112221121111211111111111111111111", "positions_angstrom": [[4.026, 0.804, 6.001], [7.912, 4.59, 11.015], [7.85, 9.579, 5.155], [7.966, 5.702, 9.822], [6.425, 9.243, 5.913], [7.815, 1.216, 8.369], [9.622, 6.257, 5.831], [5.628, 2.714, 8.649], [4.667, 7.887, 10.05], [2.442, 2.432, 10.651], [9.336, 4.546, 11.916], [0.784, 2.546, 5.31], [5.471, 4.987, 5.362], [0.204, 5.222, 5.13], [9.85, 6.064, 7.449], [6.16, 7.641, 9.461], [6.837, 2.006, 9.474], [1.863, 9.668, 9.081], [6.724, 6.075, 7.423], [6.628, 6.162, 9.014], [0.16, 4.774, 9.814], [3.576, 3.549, 10.164], [0.433, 4.607, 11.419], [9.876, 7.841, 5.484], [8.093, 5.905, 5.321], [4.432, 9.443, 10.604], [2.8, 4.302, 5.25], [1.184, 4.244, 7.323], [8.279, 9.549, 11.388], [6.103, 1.026, 10.57], [1.415, 6.64, 8.487], [1.937, 1.909, 9.186], [8.739, 0.497, 11.966], [4.61, 3.937, 8.964], [5.499, 5.134, 9.56], [3.598, 0.368, 7.535], [8.024, 10.09, 8.279], [1.981, 7.958, 9.238], [6.718, 9.32, 11.834], [4.524, 2.376, 5.845], [1.084, 0.961, 5.614], [5.212, 10.276, 5.529], [9.383, 9.387, 5.725], [0.955, 0.229, 14.47], [1.272, 3.229, 11.478], [1.24, 5.696, 12.29], [1.238, 4.073, 5.711], [2.177, 0.593, 8.324], [4.113, 4.438, 7.502], [2.538, 0.494, 14.328], [6.049, 7.687, 5.514], [3.575, 7.767, 8.882], [2.629, 0.649, 5.133], [8.348, 9.533, 9.765], [5.502, 10.321, 11.469], [6.734, 9.429, 7.515], [9.28, 9.691, 7.33], [1.032, 0.646, 7.201], [7.656, 3.132, 10.327], [0.624, 7.047, 14.428], [8.146, 7.216, 14.792], [10.432, 10.447, 5.032], [4.257, 4.004, 5.945], [4.76, 0.062, 12.879], [9.049, 8.301, 12.103], [4.184, 0.648, 14.279], [10.369, 1.447, 14.565], [0.467, 5.274, 8.343], [1.917, 6.668, 13.455], [1.477, 7.953, 10.737], [4.625, 2.127, 14.543], [6.55, 6.152, 5.828], [5.51, 9.769, 23.156], [7.976, 8.35, 21.813], [2.961, 9.893, 23.269], [2.702, 7.998, 13.114], [2.719, 6.891, 16.841], [0.25, 1.077, 21.27], [9.967, 3.152, 19.427], [10.484, 9.921, 23.312], [9.812, 1.346, 22.959], [10.076, 1.621, 17.78], [7.964, 7.202, 19.346], [2.503, 0.811, 17.383], [9.579, 4.684, 22.826], [7.637, 4.444, 16.171], [4.825, 10.116, 15.438], [8.196, 9.84, 14.52], [6.988, 4.641, 18.871], [0.117, 4.501, 21.067], [3.072, 6.55, 23.197], [8.0, 4.498, 21.642], [6.696, 8.589, 15.393], [0.576, 3.009, 23.106], [8.445, 6.376, 23.287], [6.732, 9.954, 21.586], [1.419, 2.718, 19.478], [3.897, 3.284, 19.602], [5.432, 5.084, 21.177], [2.821, 7.672, 18.618], [5.54, 1.294, 21.35], [6.093, 8.269, 18.781], [4.215, 8.233, 22.707], [1.905, 3.005, 21.58], [9.621, 8.375, 13.957], [2.728, 8.26, 21.293], [1.617, 9.956, 21.663], [4.83, 1.839, 17.454], [4.267, 1.046, 22.96], [0.706, 0.004, 17.61], [0.572, 9.773, 15.773], [9.637, 8.025, 22.864], [0.385, 6.436, 23.168], [5.564, 8.174, 20.968], [2.806, 4.798, 21.352], [6.819, 10.026, 19.581], [5.793, 1.737, 23.968], [8.004, 0.653, 18.307], [0.147, 8.214, 21.196], [8.663, 2.956, 23.668], [6.941, 6.325, 21.77], [8.034, 5.699, 17.608], [8.051, 0.866, 22.238], [5.285, 7.447, 14.535], [4.335, 4.934, 22.861], [4.482, 6.039, 15.88], [6.254, 6.951, 16.996], [2.834, 1.14, 11.461], [4.268, 9.155, 18.244], [3.491, 3.01, 23.03], [7.927, 2.647, 14.235], [4.513, 6.698, 19.075], [9.628, 4.358, 17.929], [5.564, 6.762, 23.144], [2.745, 1.142, 21.439], [1.698, 6.46, 21.599], [5.074, 4.74, 19.188], [1.384, 9.165, 18.961], [6.023, 4.289, 23.648], [9.444, 9.648, 18.437], [2.938, 2.797, 17.932], [6.867, 9.426, 17.212], [9.972, 7.855, 19.143], [6.852, 2.803, 22.728], [4.406, 6.921, 11.266], [5.604, 4.852, 14.715], [7.6, 1.721, 16.741], [4.488, 4.439, 17.192], [3.04, 5.747, 14.292], [9.976, 4.635, 14.992], [8.063, 4.902, 14.098], [8.376, 2.029, 19.692], [4.312, 0.145, 17.166], [0.527, 9.809, 13.211], [4.991, 5.966, 12.918], [0.802, 5.623, 16.268], [2.258, 9.559, 11.781], [9.846, 6.902, 17.427], [1.299, 6.635, 19.517], [1.726, 3.838, 16.825], [8.636, 1.06, 13.687], [9.378, 2.9, 16.056], [5.965, 2.945, 15.917], [6.878, 5.049, 12.191]]}, "structure_after_r2SCAN": {"cell_angstrom": [10.5, 10.5, 29.0], "elements": "Si Si O O Si O Si O Si Si O O O O O O Si O O Si O O Si O O O O O Si O O O O Si O O Si Si O O Si O Si Si O O Si Si O O O O O O Si O O O O O O O Si O O Si O Si Si O O Si O O O O O O Hf O Hf O O O Hf O O O O O O O Hf O O Hf O O O Hf O Hf Hf Hf Hf O Hf O Hf Hf O Hf O O O O O Hf O O Hf Hf O O Hf Hf O O O O O O O O O Hf Hf O O O Hf O Hf Hf O O O O O O Lu O Ga O Lu Lu Lu O O O Ga Lu Lu O", "tags": "01010000111000011101111001001111111001100001110001010110001110011110111022211112211121111122122211112122122121122121211221212111121112221121111211111111111111111111", "positions_angstrom": [[4.026, 0.804, 6.001], [8.032, 4.538, 10.971], [7.85, 9.579, 5.155], [8.024, 5.678, 9.81], [6.425, 9.243, 5.913], [7.815, 1.216, 8.369], [9.622, 6.257, 5.831], [5.628, 2.714, 8.649], [4.773, 7.853, 10.082], [2.528, 2.36, 10.684], [9.455, 4.5, 11.893], [0.784, 2.546, 5.31], [5.471, 4.987, 5.362], [0.204, 5.222, 5.13], [9.85, 6.064, 7.449], [6.24, 7.635, 9.429], [6.856, 2.009, 9.46], [1.87, 9.602, 8.943], [6.724, 6.075, 7.423], [6.677, 6.144, 9.011], [0.216, 4.636, 9.778], [3.618, 3.532, 10.192], [0.546, 4.509, 11.368], [9.876, 7.841, 5.484], [8.093, 5.905, 5.321], [4.578, 9.414, 10.613], [2.8, 4.302, 5.25], [1.184, 4.244, 7.323], [8.451, 9.429, 11.34], [6.187, 1.038, 10.61], [1.348, 6.659, 8.665], [1.985, 1.876, 9.229], [9.107, 0.257, 11.991], [4.624, 3.943, 8.964], [5.538, 5.123, 9.565], [3.598, 0.368, 7.535], [8.024, 10.09, 8.279], [2.016, 7.993, 9.333], [6.903, 9.34, 11.874], [4.524, 2.376, 5.845], [1.084, 0.961, 5.614], [5.212, 10.276, 5.529], [9.383, 9.387, 5.725], [1.192, -0.162, 14.833], [1.334, 3.117, 11.508], [1.432, 5.604, 12.165], [1.238, 4.073, 5.711], [2.177, 0.593, 8.324], [4.113, 4.438, 7.502], [2.755, 0.066, 14.369], [6.049, 7.687, 5.514], [3.602, 7.666, 9.013], [2.629, 0.649, 5.133], [8.384, 9.514, 9.736], [5.654, 10.279, 11.474], [6.734, 9.429, 7.515], [9.28, 9.691, 7.33], [1.032, 0.646, 7.201], [7.754, 3.103, 10.268], [0.815, 6.754, 14.377], [8.352, 6.825, 14.699], [10.432, 10.447, 5.032], [4.257, 4.004, 5.945], [4.864, -0.063, 12.886], [9.159, 8.067, 11.899], [4.376, 0.342, 14.386], [10.624, 1.08, 14.685], [0.467, 5.274, 8.343], [2.126, 6.435, 13.434], [1.654, 8.099, 10.885], [4.681, 1.837, 14.769], [6.55, 6.152, 5.828], [5.942, 9.116, 23.066], [8.408, 7.697, 21.723], [3.392, 9.24, 23.179], [2.989, 7.732, 13.198], [3.115, 6.521, 16.841], [0.662, 0.463, 21.178], [10.275, 2.629, 19.365], [10.915, 9.268, 23.222], [10.244, 0.693, 22.869], [10.265, 1.266, 17.756], [8.463, 6.868, 19.156], [3.08, 0.416, 17.375], [10.011, 4.031, 22.736], [7.902, 4.074, 16.184], [5.182, 9.787, 15.41], [8.464, 9.446, 14.454], [7.349, 4.549, 18.936], [0.609, 3.846, 20.982], [3.503, 5.898, 23.107], [8.432, 3.845, 21.552], [6.965, 8.228, 15.328], [1.007, 2.356, 23.016], [8.876, 5.723, 23.197], [7.163, 9.302, 21.496], [1.723, 1.803, 19.234], [4.147, 2.847, 19.477], [5.844, 4.413, 21.112], [3.228, 7.292, 18.629], [5.971, 0.641, 21.26], [6.509, 7.779, 18.71], [4.647, 7.58, 22.617], [2.337, 2.352, 21.49], [9.762, 7.961, 13.736], [3.16, 7.607, 21.203], [2.048, 9.303, 21.573], [5.406, 1.443, 17.498], [4.699, 0.393, 22.87], [1.284, -0.008, 18.166], [1.06, 9.711, 16.309], [10.069, 7.372, 22.774], [0.816, 5.783, 23.078], [5.999, 7.555, 20.876], [3.237, 4.145, 21.262], [7.282, 9.481, 19.517], [6.224, 1.084, 23.878], [8.4, 0.205, 18.21], [0.548, 7.533, 21.122], [9.094, 2.303, 23.578], [7.373, 5.672, 21.679], [8.497, 5.353, 17.531], [8.482, 0.213, 22.148], [5.508, 7.102, 14.506], [4.766, 4.28, 22.771], [4.84, 5.687, 15.861], [6.55, 6.582, 16.9], [2.952, 1.081, 11.494], [4.723, 8.722, 18.23], [3.923, 2.357, 22.94], [8.168, 2.304, 14.205], [4.851, 6.209, 19.038], [9.894, 3.94, 17.982], [5.995, 6.109, 23.053], [3.177, 0.489, 21.348], [2.13, 5.807, 21.508], [5.423, 4.293, 19.117], [1.945, 8.897, 19.302], [6.455, 3.636, 23.558], [9.989, 9.333, 18.55], [3.405, 2.404, 17.725], [7.261, 9.03, 17.146], [10.409, 7.47, 19.043], [7.284, 2.15, 22.638], [4.7, 6.918, 11.347], [5.869, 4.5, 14.638], [7.97, 1.274, 16.639], [4.859, 3.997, 17.126], [3.149, 5.42, 14.304], [10.212, 4.332, 14.988], [8.255, 4.563, 14.07], [8.651, 1.585, 19.668], [4.855, -0.248, 17.221], [0.712, 9.393, 13.594], [5.099, 5.689, 12.862], [1.247, 5.266, 16.082], [2.532, 9.501, 12.096], [10.312, 6.491, 17.331], [1.737, 6.168, 19.416], [2.002, 3.418, 16.783], [8.953, 0.712, 13.738], [9.699, 2.563, 16.055], [6.355, 2.535, 15.85], [7.021, 4.885, 12.187]]}, "run_times": ["melt and quench of 2 cells with the learned potential PET-MAD, 64 runs (164 atoms): 2,304 to 6,166 s each on 4 vCPUs (AMD EPYC, Intel Xeon).", "r²SCAN relaxation, 128 runs (164 atoms): 111 to 1,505 s each on 16 vCPUs (AMD EPYC, Intel Xeon).", "HSE06 single point, 4 runs (164 atoms): 470 to 1,416 s each on 16 vCPUs (AMD EPYC, Intel Xeon)."]}